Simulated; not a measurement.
{"formula": "Rb2(O2)F2", "space_group": "P2_1/c", "property": "relaxed structure and formation energy", "method": {"name": "r²SCAN", "program": "dft", "known_error": "On oxides and halides in our tests, it missed measured formation enthalpies by 0.07 eV per atom and volumes by 1% on average. Its competing phases and elements may have used any of our builds. Put on one zero, their energies agreed within 0.13 meV per atom in nine of ten, but about one magnetic run in fifty ended in another state."}, "notes": ["DFT took every step of the relaxation. No distortion of lower symmetry was looked for, except any that an order of spins or orbitals brings, so the crystal may be unstable against one.", "The hull is built from a list of measured and predicted phases of these elements, in the same method. Most of those were relaxed by a learned potential and then loosely by DFT, which in a few left the potential's cell as it was.", "The formula unit of a net moment is RbOF.", "The formation energy is relative to bcc Rb, O₂ molecules and F₂ molecules.", "Our list of phases has no other structure of this formula, so none was compared.", "Where the moments lie on non-metals, the gap in r²SCAN can be far narrower than a hybrid functional's.", "r²SCAN can choose the wrong magnetic order, or give one to a crystal that really has none."], "caution": "Some of these results are doubtful; see the notes after them.", "values": {"formation_energy_eV_per_atom": -1.874, "energy_above_hull_meV_per_atom": 49, "cohesive_energy_eV_per_atom": 3.36, "band_gap_eV": 1.85, "gap_is_direct": false, "least_direct_gap_eV": 1.88, "density_g_per_cm3": 3.0, "volume_Å3_per_atom": 22.24, "magnetic_order": "ferromagnetic", "kind_of_order_is_decided_in_this_method": false, "net_moment_μB_per_formula_unit": 1.0, "dimensions_of_bonding": 3, "is_polar": false, "nearest_neighbours_Å": {"O–O": 1.2, "Rb–F": 2.76}, "neighbours": {"Rb": "5 F (1 at 2.76 and 4 at 2.77 Å) and 2 O at 3.39 Å [1 more O at 3.91 Å]", "O": "1 O at 1.20 Å and 2 Rb at 3.39 Å", "F": "5 Rb (1 at 2.76 and 4 at 2.77 Å)"}, "shortest_distances_of_other_pairs_Å": {"Rb–Rb": 3.89}, "lowest_mixture_of_other_formulas": [{"formula": "RbF", "space_group": "Fm-3m", "share_of_atoms": 0.667, "formation_energy_eV_per_atom": -2.87, "structure_is_from": "the Materials Project"}, {"formula": "O2", "space_group": "C2/m", "share_of_atoms": 0.333, "formation_energy_eV_per_atom": -0.028, "structure_is_from": "the Materials Project"}], "energy_above_that_mixture_meV_per_atom": 49}, "structure": {"cell": {"a": 8.986, "b": 3.889, "c": 7.868, "beta": 103.94}, "sites": [["Rb", "4e", 0.1633, 0.2496, 0.1699], ["O", "4e", 0.5, 0.5374, 0.4258], ["F", "4e", 0.1534, 0.7494, 0.9173]], "relaxed_in": "r²SCAN", "before_relaxation": {"source": "a calculated one from the Alexandria database", "space_group": "P2_1/c", "cell": {"a": 10.132, "b": 3.939, "c": 7.903, "beta": 109.75}, "sites": [["Rb", "4e", 0.1528, 0.2487, 0.1901], ["O", "4e", 0.4822, 0.5565, 0.4228], ["F", "4e", 0.1437, 0.7499, 0.9363]]}}, "notes_on_the_results": {"notes": ["The lowest orders that were compared lie within 1 meV per magnetic atom of each other, so in this method the crystal would order only below about 10 K, if at all, unless other pairs of spins couple more strongly.", "The magnetic order is undecided, since the lowest states are too close to rank with confidence.", "The band gap is indirect, from the zone-boundary point k = (0, 0.5, 0) to Γ. Both edges of the gap belong to the minority spin. The least direct gap within one spin lies at a point near k = (0.44, 0.44, −0.08). Here k is in the reciprocal axes of the conventional cell."]}, "run_times": {"relaxation_and_ground_state": ["The learned potential PET-MAD, first guess at the structure, which DFT may not use (12 atoms): 17 s on 4 vCPUs (AMD EPYC).", "r²SCAN single point, 25 runs: from 8 s (12 atoms, 30 k-points, light settings) to 25 s (24 atoms, 15 k-points, spin-polarised, light settings) on 4 vCPUs (Intel Xeon), summing to 6.2 min.", "r²SCAN single point, 8 runs (spin-polarised, light settings): from 7 s (24 atoms, 15 k-points) to 16 s (24 atoms, 36 k-points) on 16 vCPUs (Intel Xeon), summing to 77 s.", "r²SCAN relaxation, 14 runs (spin-polarised): from 6 s (12 atoms, 30 k-points, 2 steps) to 43 s (24 atoms, 80 k-points, 2 steps) on 16 vCPUs (Intel Xeon), summing to 4.3 min.", "r²SCAN single point with band energies, 5 runs (12 atoms, 192 k-points, spin-polarised): from 15 s (bands at 100 k-points) to 24 s (bands at 76 k-points) on 16 vCPUs (Intel Xeon), summing to 89 s.", "Together these used 2.3 vCPU-hours."]}}